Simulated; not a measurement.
{"material": "amorphous Si₅₁N₄₉ at 2.488 g/cm³", "family": "covalent amorphous films", "design": {"base": "Si", "second": "N", "second_percent": 49, "third": null, "third_percent": 0, "fourth": null, "fourth_percent": 0, "packing": 86}, "nominal_atomic_percent": {"N": 49.0, "Si": 51.0}, "method": "One cell of this glass, which learned potentials quenched from the melt and DFT then relaxed. One cell's values scatter about the glass's. Springs hindered gas molecules from forming while it was hot, and where there is Si they also hinder any O from bonding to C or H. The density is an input. So fast a quench leaves far more dangling bonds than a real film has, and the composition may really crystallise or unmix. VASP then calculated the cells in r²SCAN+rVV10 at one k-point, without spin. A cell counts as relaxed if no force is over 0.15 eV/Å. A learned potential proposes how the ions follow a strain or a field, and directions in which it slides are pinned. That can leave one cell's modulus a fifth too high. The moduli are Voigt's averages, an upper bound. Neighbours are counted within 0.4 Å of the sum of their covalent radii but not across four-membered rings, and their means are over the atoms other than hydrogen. The mean bond length averages each kind of bond's median, and leaves out bonds to hydrogen. The formation energy is from the elements' crystals and molecules, whose runs had their own cutoff and k-meshes, with no correction. The electrons' responses are plain r²SCAN's. The spectrum is of independent electrons on a finer mesh, with the empty bands raised by HSE06's shift. The index is at 633 nm, from ε∞ in a finite field, with that spectrum's dispersion. A defect's absorption can pull a cell's index below √ε∞.", "check_against_measurements": {"summary": "Against measurements on deposited films, at their measured densities, this method's mean error, and its root-mean-square error in a change, were: Young's modulus 15% high and 31% (9 cases, and 4 with no value); index 31% high and 76% (10 cases, and 7 with no value); dielectric constant κ 4% low and 23% (13 cases, and 1 with no value). Over amorphous materials of all sorts, they were 1% high and 2% for 50 bond lengths, and 1% high and 13% for 53 coordination numbers. The index did no better than predicting no change. No formation energy or thermal conductivity was compared.", "properties": {"Young's modulus": {"bar": "missed, with an error in a change of 31%, against a bar of 22% and 143% for predicting no change", "least_change_taken_as_resolved": "37%"}, "dielectric constant κ": {"bar": "missed, with an error in a change of 23%, against a bar of 15% and 40% for predicting no change", "least_change_taken_as_resolved": "27%"}, "mean bond length": {"bar": "missed, with an error in a change of 2.7% among films, against a bar of 2% and 22% for predicting no change", "least_change_taken_as_resolved": "4%"}, "mean coordination number": {"bar": "missed, with an error in a change of 13% (15% among films), against a bar of 10% and 69% for predicting no change", "least_change_taken_as_resolved": "17%"}}, "failed": {"refractive index": "an error in a change of 76%, against a bar of 3.5% and 18% for predicting no change"}}, "atoms_in_the_cell": {"N": 50, "Si": 52}, "density_g_per_cm3": 2.488, "youngs_modulus_gpa": 179.54, "mean_coordination": 3.431, "mean_bond_length_angstrom": 1.852, "formation_energy_ev_per_atom": -0.816, "pressure_gpa": -4.918, "static_dielectric_constant": 9.95, "refractive_index": 2.473, "bulk_modulus_gpa": 109.167, "shear_modulus_gpa": 73.228, "electronic_dielectric_constant": 5.736, "hse06_gap_between_levels_at_gamma_ev": 0.907, "failures": [], "structure_from_the_learned_potential": {"cubic_cell_side_angstrom": 11.298, "positions_angstrom": {"N": [[4.526, 2.631, 10.519], [1.309, 10.856, 3.147], [6.381, 9.025, 3.247], [2.368, 5.33, 7.235], [7.026, 3.626, 9.894], [2.5, 3.544, 1.18], [8.773, 10.408, 3.011], [8.991, 9.135, 0.572], [10.773, 10.302, 9.372], [4.281, 8.563, 9.367], [3.676, 4.902, 3.379], [8.605, 2.009, 2.785], [5.927, 4.829, 0.841], [4.099, 10.486, 3.52], [0.367, 10.194, 0.317], [0.407, 1.173, 8.088], [7.078, 9.123, 9.663], [8.609, 11.215, 7.78], [8.644, 7.475, 2.891], [3.879, 2.039, 3.435], [1.117, 2.202, 3.03], [10.501, 1.071, 4.609], [6.681, 7.596, 0.861], [6.37, 0.599, 3.351], [3.946, 7.045, 0.36], [4.049, 3.444, 5.698], [4.602, 0.669, 5.708], [6.182, 6.195, 3.284], [7.212, 0.751, 9.871], [1.792, 6.494, 1.968], [5.21, 9.039, 5.718], [2.067, 1.586, 10.42], [1.566, 8.234, 10.088], [6.364, 1.963, 0.925], [3.171, 1.975, 7.947], [3.939, 7.693, 3.381], [6.156, 3.446, 3.364], [4.721, 6.21, 5.787], [5.987, 6.388, 9.74], [2.472, 10.668, 9.072], [5.549, 10.602, 8.087], [6.75, 10.46, 0.922], [2.496, 9.207, 1.614], [11.063, 8.495, 2.384], [9.638, 1.987, 9.695], [4.784, 4.374, 8.204], [3.115, 0.768, 1.386], [2.426, 4.091, 9.713], [4.667, 11.246, 10.624], [1.771, 1.458, 5.632]], "Si": [[10.187, 0.512, 8.738], [9.532, 5.919, 2.967], [7.861, 5.207, 6.999], [1.971, 1.017, 8.804], [7.841, 0.419, 6.156], [9.406, 8.929, 2.299], [0.621, 2.274, 6.749], [3.981, 4.864, 6.71], [4.838, 9.039, 3.99], [9.979, 2.56, 5.606], [5.946, 3.315, 11.221], [7.047, 10.466, 2.619], [0.865, 0.936, 4.152], [3.115, 7.459, 10.08], [0.035, 7.328, 10.489], [10.86, 5.369, 9.101], [1.174, 9.935, 10.017], [6.254, 0.482, 11.26], [10.563, 4.777, 4.949], [0.839, 9.711, 1.886], [0.102, 6.875, 1.658], [6.956, 7.557, 2.595], [0.319, 3.756, 3.136], [3.79, 3.239, 9.071], [4.483, 3.499, 4.022], [1.623, 3.195, 10.943], [6.383, 4.896, 8.817], [3.403, 1.854, 6.212], [9.503, 3.349, 1.945], [4.568, 6.238, 4.006], [7.91, 2.775, 6.857], [10.305, 9.389, 10.822], [5.634, 7.542, 6.535], [3.611, 1.202, 11.098], [4.763, 0.668, 3.995], [5.619, 10.721, 6.393], [4.213, 10.289, 9.261], [5.856, 7.95, 8.966], [2.896, 10.675, 2.377], [6.893, 2.056, 2.586], [7.341, 9.023, 0.095], [10.471, 3.291, 10.622], [2.616, 2.159, 2.235], [2.188, 4.87, 2.348], [7.941, 2.258, 9.233], [5.598, 6.438, 0.146], [0.725, 4.682, 6.965], [9.012, 0.586, 3.943], [2.101, 5.581, 8.975], [7.199, 10.711, 8.797], [3.109, 7.63, 1.803], [6.661, 4.789, 2.428]]}}, "structure_relaxed_by_dft": {"cubic_cell_side_angstrom": 11.298, "positions_angstrom": {"N": [[4.545, 2.616, 10.513], [1.311, 10.888, 3.156], [6.386, 9.011, 3.213], [2.353, 5.329, 7.274], [7.01, 3.641, 9.841], [2.485, 3.536, 1.19], [8.769, 10.404, 2.998], [8.994, 9.107, 0.576], [10.766, 10.338, 9.4], [4.294, 8.562, 9.381], [3.657, 4.881, 3.374], [8.602, 2.025, 2.783], [5.913, 4.823, 0.815], [4.115, 10.463, 3.523], [0.367, 10.219, 0.339], [0.426, 1.17, 8.096], [7.088, 9.135, 9.648], [8.621, 11.233, 7.756], [8.654, 7.435, 2.865], [3.862, 2.014, 3.454], [1.126, 2.254, 3.101], [10.482, 1.069, 4.62], [6.695, 7.59, 0.847], [6.361, 0.588, 3.326], [3.961, 7.055, 0.369], [4.008, 3.429, 5.71], [4.595, 0.637, 5.716], [6.153, 6.188, 3.26], [7.211, 0.77, 9.836], [1.803, 6.502, 1.958], [5.27, 8.993, 5.719], [2.08, 1.575, 10.435], [1.579, 8.238, 10.136], [6.394, 1.969, 0.901], [3.187, 1.959, 7.966], [3.944, 7.688, 3.376], [6.115, 3.419, 3.339], [4.669, 6.178, 5.769], [5.989, 6.391, 9.736], [2.473, 10.658, 9.097], [5.54, 10.599, 8.093], [6.766, 10.461, 0.896], [2.487, 9.214, 1.635], [11.07, 8.496, 2.389], [9.627, 2.019, 9.635], [4.771, 4.383, 8.196], [3.106, 0.769, 1.397], [2.456, 4.073, 9.742], [4.675, 11.25, 10.63], [1.756, 1.468, 5.663]], "Si": [[10.189, 0.527, 8.715], [9.594, 5.917, 2.99], [7.828, 5.366, 6.914], [1.981, 1.008, 8.82], [7.804, 0.46, 6.16], [9.412, 8.921, 2.297], [0.61, 2.296, 6.778], [3.952, 4.868, 6.711], [4.861, 9.015, 4.013], [9.941, 2.523, 5.681], [5.96, 3.313, 11.185], [7.036, 10.458, 2.593], [0.855, 0.955, 4.191], [3.14, 7.463, 10.09], [0.032, 7.353, 10.48], [10.947, 5.413, 9.146], [1.175, 9.937, 10.04], [6.273, 0.486, 11.236], [10.484, 4.748, 5.02], [0.836, 9.732, 1.904], [0.115, 6.889, 1.621], [6.956, 7.538, 2.58], [0.319, 3.801, 3.195], [3.807, 3.233, 9.07], [4.455, 3.48, 4.045], [1.621, 3.178, 10.942], [6.381, 4.932, 8.763], [3.4, 1.834, 6.23], [9.499, 3.374, 1.95], [4.533, 6.229, 4.029], [7.783, 2.794, 6.773], [10.304, 9.413, 10.836], [5.854, 7.389, 6.489], [3.621, 1.196, 11.113], [4.76, 0.651, 4.005], [5.626, 10.657, 6.393], [4.216, 10.277, 9.276], [5.871, 7.947, 8.915], [2.908, 10.674, 2.394], [6.884, 2.042, 2.568], [7.347, 9.016, 0.071], [10.466, 3.299, 10.582], [2.601, 2.157, 2.252], [2.193, 4.874, 2.338], [7.918, 2.281, 9.16], [5.606, 6.448, 0.128], [0.722, 4.705, 6.989], [8.999, 0.582, 3.945], [2.132, 5.58, 9.027], [7.206, 10.717, 8.775], [3.122, 7.643, 1.801], [6.559, 4.778, 2.414]]}}, "run_times": ["melt and quenches on learned NEPs in LAMMPS, and an anneal on PET-MAD-S 1.6, 6 runs (98 to 102 atoms): 2,853 to 3,122 s each on 4 vCPUs (Intel Xeon).", "r²SCAN+rVV10 relaxation in VASP, 6 runs (98 to 102 atoms): 451 to 1,208 s each on 16 vCPUs (AMD EPYC, Intel Xeon).", "r²SCAN response to a field in VASP, 4 runs (98 to 102 atoms): 1,047 to 1,929 s each on 16 vCPUs (AMD EPYC, Intel Xeon).", "r²SCAN response to a field in VASP (again, by damped steps, as the Born charges had missed their sum rule), 4 runs (98 to 102 atoms): 3,651 to 7,440 s each on 16 vCPUs (AMD EPYC, Intel Xeon).", "r²SCAN+rVV10 force constants in VASP, 4 runs (98 to 102 atoms): 629 to 1,520 s each on 16 vCPUs (AMD EPYC).", "r²SCAN+rVV10 elastic constants in VASP, 6 runs (98 to 102 atoms): 781 to 1,291 s each on 16 vCPUs (AMD EPYC, Intel Xeon).", "HSE06 levels in VASP, 4 runs (98 to 102 atoms): 107 to 195 s each on 16 vCPUs (AMD EPYC).", "r²SCAN optical spectrum in VASP, 4 runs (98 to 102 atoms): 475 to 552 s each on 16 vCPUs (AMD EPYC)."]}